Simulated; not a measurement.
{"formula": "LaCuNb2O7Br", "space_group": "P4/mmm", "property": "lattice thermal conductivity", "of": {"temperature_K": 300}, "method": {"name": "harmonic phonons by finite displacements in r²SCAN", "program": "Our DFT code for the forces and phonopy 4.13 for the interpolation, with our own scripts for the force constants and sums", "known_error": "In our tests of r²SCAN, 11 of 136 crystals with a measured structure had an imaginary mode, and in 7 crystals whose lowest mode was at 20i to 73i cm⁻¹, VASP's lay within 9 cm⁻¹ of it."}, "notes": ["Its magnetic state has less symmetry than its space group, as has any distortion that comes with it, which can split modes, and where it makes two kinds of one named point, the softer is listed.", "The remaining notes are on the crystal's structure and ground state.", "A real form can lie above another if it is made at high pressure or temperature. DFT can also misrank two forms, as r²SCAN puts rutile above anatase, and hcp Co above bcc.", "r²SCAN can choose the wrong magnetic order, or give one to a crystal that really has none."], "caution": "Some of these results are doubtful; see the notes after them.", "values": {"conductivity_W_per_m_K": null}, "structure": {"cell": {"a": 3.894, "c": 11.702}, "sites": [["La", "1a", 0, 0, 0], ["Cu", "1d", 0.5, 0.5, 0.5], ["Nb", "2h", 0.5, 0.5, 0.1917], ["O", "1c", 0.5, 0.5, 0], ["O", "2h", 0.5, 0.5, 0.3435], ["O", "4i", 0, 0.5, 0.1554], ["Br", "1b", 0, 0, 0.5]], "relaxed_in": "r²SCAN", "starting_structure": "a calculated one from the Materials Project"}, "ground_state": {"method": "r²SCAN", "program": "our DFT code", "energy_above_hull_meV_per_atom": 37, "magnetic_order": "antiferromagnetic"}, "notes_on_the_results": {"notes": ["No conductivity was calculated, since the Boltzmann equation needs every phonon to be real.", "There are imaginary modes at 6 of the 8 wavevectors that were calculated. The lowest calculated mode is 106i cm⁻¹ at X. It has 100% of its kinetic energy on Br, and moves the atoms mostly perpendicular to c. Br moves furthest. So the crystal would distort at 0 K, unless zero-point motion prevents it. Heat can make such a structure stable, which harmonic phonons can't show.", "The remaining notes are on the crystal's structure and ground state.", "Another structure of this formula, one from the Materials Project in space group Pbam, lies 10 meV per atom below the crystal.", "Without a U, the gap in r²SCAN of a compound with moments on an open d shell can be several times too narrow."]}, "run_times": {"this_property": ["Our DFT code, r²SCAN single point, 61 runs (spin-polarised): from 20 s (24 atoms, 144 k-points) to 1.8 min (48 atoms, 72 k-points) on 16 vCPUs, summing to 76 min.", "Our DFT code, PBEsol+U single point, 4 runs (24 atoms, spin-polarised): from 12 s (18 k-points, light settings) to 15 s (24 k-points) on 4 vCPUs (AMD EPYC), summing to 53 s.", "Our DFT code, PBEsol+U single point, 2 runs (24 atoms, spin-polarised): 13 s (120 k-points) and 20 s (144 k-points) on 16 vCPUs.", "Our DFT code, PBEsol+U search for the lowest filling of the orbitals, 2 runs (24 atoms, 12 k-points, spin-polarised, light settings): 13 to 29 s each on 4 vCPUs (AMD EPYC).", "Our DFT code, PBEsol+U relaxation (24 atoms, 48 k-points, spin-polarised, 5 steps): 16 s on 16 vCPUs (AMD EPYC).", "Our DFT code, PBEsol+U single point with band energies, 3 runs (24 atoms, 120 k-points, spin-polarised): from 20 s (bands at 34 k-points) to 31 s (bands at 83 k-points) on 16 vCPUs (AMD EPYC), summing to 75 s.", "Our DFT code, PBEsol+U DFPT permittivity and Born charges with their ground state (24 atoms, 120 k-points, further k-points of its own for the field's response, spin-polarised): 3.9 min on 16 vCPUs (AMD EPYC).", "phonopy, phonon spectrum and thermal properties from given force constants (12 atoms): 3 s on 4 vCPUs (AMD EPYC).", "phonopy, phonon density of states from given force constants (12 atoms): 2 s on 4 vCPUs (AMD EPYC).", "Together these used 22 vCPU-hours."]}}